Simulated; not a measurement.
{"formula": "Cs3GeSe3", "space_group": "C2/c", "property": "refractive index and optical absorption", "method": {"name": "r²SCAN+rVV10 by independent particles, moved to HSE06's gap, without excitons, local fields, phonons or spin–orbit coupling", "program": "dft", "known_error": "In our tests on 54 crystals with direct gaps over 1.2 eV, it missed the refractive index measured below the gap by 3% on average, while Abbe numbers were about a quarter too high, and absorption near the edge was often only half the measured."}, "notes": ["The onsets share the error of HSE06's gap. In our tests on 150 semiconductors to which it gave 1 to 4 eV, HSE06 missed the measured gap by 0.3 eV on average, and was up to about 1 eV too narrow in ionic ones.", "Coordinates of k are in the reciprocal axes of the conventional cell.", "The remaining notes are on the crystal's structure and ground state.", "The gap in r²SCAN+rVV10 is typically 20 to 30% too narrow, by our tests."], "values": {"refractive_index_at_long_wavelengths": 2.14, "electronic_permittivity": 4.58, "refractive_index_at_589_nm": 2.3, "refractive_index_at_589_nm_by_polarisation": {"along b": 2.26, "at 18° from c": 2.28, "at 11° from a": 2.36}, "birefringence_at_long_wavelengths": 0.011, "birefringence_at_589_nm": 0.098, "abbe_number": null, "onset_of_direct_absorption_at_1_per_μm_eV": 2.64, "onset_above_band_gap_eV": 0.09, "onset_of_direct_absorption_at_10_per_μm_eV": 2.83, "direct_absorption_at_589_nm_per_μm": 0, "efficiency_of_an_ideal_solar_cell_0.5_μm_thick_by_direct_absorption_percent": 9.6}, "structure": {"cell": {"a": 16.25, "b": 13.386, "c": 9.551, "beta": 96.98}, "sites": [["Cs", "4e", 0, 0.0785, 0.25], ["Cs", "4e", 0, 0.4013, 0.25], ["Cs", "8f", 0.0951, 0.3096, 0.6254], ["Cs", "8f", 0.2144, 0.0306, 0.678], ["Ge", "8f", 0.1785, 0.2581, 0.0412], ["Se", "8f", 0.0866, 0.1392, 0.9255], ["Se", "8f", 0.1256, 0.421, 0.9801], ["Se", "8f", 0.1849, 0.2325, 0.2897]], "relaxed_in": "r²SCAN+rVV10", "starting_structure": "a measured one from the Crystallography Open Database"}, "ground_state": {"method": "r²SCAN+rVV10", "program": "dft", "energy_above_hull_meV_per_atom": 0, "magnetic_order": "none"}, "notes_on_the_results": {"notes": ["Every transition is moved up by 0.52 eV, which makes the least direct gap 2.57 eV, as in HSE06. That is also its band gap, to within 0.02 eV.", "The transition across r²SCAN+rVV10's least direct gap, at a point near k = (1.05, 0, −0.35), is weak: its Kane energy 2|p|²/m is 0.01 eV, as a mean over polarisations. The first transition at that point whose mean Kane energy is 1 eV or more lies 0.11 eV higher.", "Some polarisation reaches 1 per μm at 2.63 eV, and at 2.87 eV all of them do, a spread of 0.24 eV. The first polarisation lies at 5° from a and the last at 18° from c, 84° apart.", "Up to 10 eV, the mean ε₂, smoothed by 0.1 eV, has peaks of 2.5 at 3.0 eV, 7.1 at 5.4 eV and 7.0 at 6.7 eV.", "The mean index rises by 0.2311 from 656 to 486 nm, for an Abbe number of 5.6, which doesn't count, since the crystal absorbs at or near those wavelengths.", "Sunlight (AM1.5G) offers 5.5 mA/cm² above the band gap of 2.56 eV, of which a film 500 nm thick on a mirror, with no reflection at its front, absorbs 4.6. With only the radiative loss of a perfect absorber with that gap, a film's efficiency would be 9.6%."]}, "run_times": {"this_property": ["HSE06 single point with band energies (28 atoms, 9 k-points, bands at 8 k-points): 51 s on 32 vCPUs (AMD EPYC).", "r²SCAN+rVV10 single point with independent-particle optics (28 atoms, 24 k-points, 12-point k-mesh for the optics, 351 bands, k·p interpolation between the k-points): 70 s on 16 vCPUs (AMD EPYC).", "r²SCAN+rVV10 single point with independent-particle optics (28 atoms, 24 k-points, 1 k-point for the optics, 58 empty bands): 49 s on 16 vCPUs (AMD EPYC).", "Together these used 59 vCPU-minutes."]}}